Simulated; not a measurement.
{"formula": "KHgSbTe3", "space_group": "Cmc2_1", "property": "Mössbauer parameters", "of": {"nucleus": "121Sb"}, "method": {"name": "r²SCAN+rVV10", "program": "dft", "known_error": "In our tests its isomer shifts missed 16 measured ones by 0.5 mm/s on average, and its quadrupole couplings missed 83 measured ones of various elements, three of them Sb's, by 10% in the median."}, "notes": ["The parameters are for atoms at rest. Velocities are for the γ ray of 37.13 keV. The coupling is eQVzz, for the ground level's tabulated quadrupole moment Q of −543 mb (Stone, IAEA, INDC(NDS)-0833, 2021).", "The isomer shift is against InSb, from the density at the nucleus by a straight line that is fitted to the measured shifts of 16 sites. In our tests that line put InSb itself at +0.47 mm/s, and not at zero. How well it ranks similar crystals hasn't been tested.", "Spin–orbit coupling is left out, which can move the gradients at and beside Hg, Sb and Te. In our tests it moved some heavy elements' by next to nothing, and Bi's in Bi₂Se₃ by over half.", "The remaining notes are on the crystal's structure and ground state.", "Without spin–orbit coupling, a narrow gap in r²SCAN+rVV10 of a compound of Sb, Te, Hg or Tl can be too wide as well as too narrow."], "values": {"sites": {"Sb": {"isomer_shift_mm_per_s": -6.5, "quadrupole_coupling_mm_per_s": 0.54, "Vzz_1e21_V_per_m2": -1.22, "asymmetry": 0.3, "Vzz_axis": "at 45° to its shortest bond (to Te)"}}}, "structure": {"cell": {"a": 4.489, "b": 15.147, "c": 11.757}, "sites": [["K", "4a", 0, 0.2466, 0], ["Hg", "4a", 0, 0.4489, 0.4916], ["Sb", "4a", 0, 0.0086, 0.7387], ["Te", "4a", 0, 0.0707, 0.5038], ["Te", "4a", 0, 0.356, 0.2871], ["Te", "4a", 0, 0.3672, 0.7064]], "relaxed_in": "r²SCAN+rVV10", "starting_structure": "a calculated one, made by putting other elements into a structure from the Materials Project or the Crystallography Open Database and relaxing it with the learned potential PET-OMat"}, "ground_state": {"method": "r²SCAN+rVV10", "program": "dft", "energy_above_hull_meV_per_atom": 0, "magnetic_order": "none"}, "notes_on_the_results": {"notes": ["By Löwdin's projections, Sb's valence shell holds 1.94 s and 2.69 p electrons, of which the p orbital along the axis of Vzz holds 0.89 electrons, and the two across it 0.90 each on average. These counts move charge from anions to cations, so they compare only between sites with like neighbours, and to about 0.03 electron. In our tests an imbalance of under 0.2 electron followed the gradient poorly. In a few test crystals an s electron was worth about −19 mm/s of shift, and a p electron +1."]}, "run_times": {"this_property": ["r²SCAN+rVV10 single point with electric field gradients (12 atoms, 120 k-points): 64 s on 4 vCPUs (Intel Xeon).", "r²SCAN+rVV10 single point (12 atoms, 120 k-points): 98 s on 4 vCPUs (Intel Xeon).", "Together these used 11 vCPU-minutes."]}}